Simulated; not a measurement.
{"formula": "C10H10N4PtS4", "space_group": "P-1", "property": "spin–orbit splittings at the band edges", "method": {"name": "r²SCAN with spin–orbit coupling", "program": "dft", "known_error": "In our tests on 11 semiconductors with no atom heavier than tellurium, r²SCAN's split-off energies were typically 5% under the measured ones (in Carrier and Wei, arXiv:cond-mat/0403409), while its gaps are usually too narrow, and its spin splittings have had only one test against measurement (Sakano et al., arXiv:1205.3005)."}, "notes": ["The bands, and so the gap, were made self-consistent with spin–orbit coupling, with no atom moved.", "The crystal has an inversion, which with time reversal keeps every level twofold, so no band's spins are split.", "Coordinates of k are in the reciprocal axes of the conventional cell."], "caution": "The crystal's structure or ground state is in some doubt; see the notes after the results.", "structure": {"cell": {"a": 6.627, "b": 8.351, "c": 13.46, "alpha": 100.99, "beta": 104.11, "gamma": 96.26}, "sites": [["Pt", "1a", 0, 0, 0], ["Pt", "1d", 0.5, 0, 0], ["C", "2i", 0.0454, 0.5931, 0.2006], ["C", "2i", 0.0887, 0.3086, 0.1916], ["C", "2i", 0.094, 0.4753, 0.3601], ["C", "2i", 0.1128, 0.1686, 0.2427], ["C", "2i", 0.2033, 0.061, 0.4002], ["C", "2i", 0.2344, 0.3662, 0.4098], ["C", "2i", 0.3211, 0.8819, 0.6456], ["C", "2i", 0.3832, 0.9565, 0.7536], ["C", "2i", 0.4082, 0.2318, 0.7186], ["C", "2i", 0.4244, 0.1265, 0.7896], ["N", "2i", 0.0933, 0.4571, 0.25], ["N", "2i", 0.1735, 0.1963, 0.347], ["N", "2i", 0.2686, 0.8152, 0.5571], ["N", "2i", 0.3967, 0.3216, 0.6619], ["H", "2i", 0.0687, 0.5559, 0.6358], ["H", "2i", 0.0542, 0.7012, 0.2617], ["H", "2i", 0.0511, 0.9876, 0.3927], ["H", "2i", 0.1133, 0.4374, 0.854], ["H", "2i", 0.1584, 0.6192, 0.1563], ["H", "2i", 0.1541, 0.6037, 0.4008], ["H", "2i", 0.2205, 0.3659, 0.4887], ["H", "2i", 0.282, 0.1126, 0.4828], ["H", "2i", 0.2994, -0.02, 0.366], ["H", "2i", 0.3997, 0.4092, 0.4148], ["S", "2i", 0.0574, 0.2819, 0.0606], ["S", "2i", 0.0681, 0.974, 0.1695], ["S", "2i", 0.404, 0.822, 0.8375], ["S", "2i", 0.5025, 0.2221, 0.9217]], "relaxed_in": "r²SCAN+rVV10", "starting_structure": "a measured one from the Crystallography Open Database"}, "values": {"r²SCAN_gap_without_the_coupling_eV": 0.44, "r²SCAN_gap_with_the_coupling_eV": 0.36, "valence_top_at": "zone-boundary point k = (0, 0.5, −0.5)", "conduction_bottom_at": "zone-boundary point k = (0, 0, 0.5)", "valence_spin_splitting_meV": 0, "valence_spin_splitting_coefficient_α_eV_Å": 0, "conduction_spin_splitting_meV": 0, "conduction_spin_splitting_coefficient_α_eV_Å": 0}, "ground_state": {"method": "r²SCAN+rVV10", "program": "dft", "energy_above_hull_meV_per_atom": 247, "magnetic_order": "none"}, "notes_on_the_results": {"notes": ["Without the coupling, neither edge is a threefold level that lies clear of the other bands, so no split-off energy is given.", "The remaining notes are on the crystal's structure and ground state.", "In r²SCAN+rVV10, a gap as narrow as this crystal's is often half the real one, or less."]}, "run_times": {"this_property": ["r²SCAN single point, 2 runs (58 atoms): 14 s (16 k-points) and 26 s (72 k-points) on 16 vCPUs (Intel Xeon).", "r²SCAN single point with band energies, 2 runs (58 atoms, 36 k-points): 41 s (bands at 45 k-points) and 1.9 min (bands at 130 k-points) on 16 vCPUs (Intel Xeon).", "r²SCAN+SOC single point with band energies (58 atoms, 24 k-points, with a search for the band edges over many further k-points): 67 s on 16 vCPUs (Intel Xeon).", "Together these used 69 vCPU-minutes."]}}